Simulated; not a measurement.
{"formula": "Na3WO4Cl", "space_group": "P4/nmm", "property": "relaxed structure and ground state", "method": {"name": "r²SCAN+rVV10", "program": "dft", "spin_orbit_shift_from": {"band gap": "r²SCAN+rVV10+SOC", "formation energy": "r²SCAN+rVV10+SOC"}, "in_general": "The crystal is relaxed with density functional theory in a plane-wave PAW code, using r²SCAN+rVV10, with spin. That is r²SCAN, a meta-GGA functional, with the nonlocal rVV10 term for dispersion forces. DFT starts from a learned potential's guess (PET-MAD or PET-OMat) where that lies near the starting structure, and from the starting structure too where the guess goes far. A few collinear magnetic orders are tried wherever a moment survives, and the relaxation keeps the starting symmetry unless such an order lowers it. All this is at 0 K, for perfectly ordered crystals, without zero-point energy, spin–orbit coupling or a Hubbard U."}, "structure": {"origin_choice": 2, "cell": {"a": 7.419, "c": 5.271}, "sites": [["Na", "2c", 0.25, 0.25, 0.3508], ["Na", "4d", 0, 0, 0], ["W", "2b", 0.75, 0.25, 0.5], ["O", "8i", 0.25, 0.5583, 0.2962], ["Cl", "2c", 0.25, 0.25, 0.8355]], "relaxed_in": "r²SCAN+rVV10", "starting_structure": "a measured one from the Crystallography Open Database", "before_relaxation": {"space_group": "P4/nmm", "origin_choice": 2, "cell": {"a": 7.518, "c": 5.36}, "sites": [["Na", "2c", 0.25, 0.25, 0.3603], ["Na", "4d", 0, 0, 0], ["W", "2b", 0.75, 0.25, 0.5], ["O", "8i", 0.25, 0.5611, 0.3019], ["Cl", "2c", 0.25, 0.25, 0.8435]]}}, "values": {"volume_Å3_per_atom": 16.11, "density_g_per_cm3": 4.03, "formation_energy_eV_per_atom": -2.298, "cohesive_energy_eV_per_atom": 5.02, "band_gap_eV": 5.25, "least_direct_gap_eV": 5.28, "formation_energy_with_spin_orbit_eV_per_atom": -2.293, "band_gap_with_spin_orbit_eV": 5.24, "magnetic_order": "none"}, "measured": ["Measured at an unlisted temperature: a = 7.518 Å and c = 5.360 Å (Han et al., Journal of Solid State Chemistry, 2016; COD 1561544). The relaxed volume is 4.2% smaller. In the measured cell, the relaxed fractional coordinates put every atom within 0.06 Å of its measured place."], "notes_on_the_results": {"notes": ["Relaxed Na₃WO₄Cl: space group P4/nmm, 18 atoms in the primitive cell, 16.11 Å³ per atom, 4.03 g/cm³", "Neighbours: Na1 has 4 O at 2.31 Å and 2 Cl at 2.56 and 2.72 Å [NaO₄Cl₂ octahedron, angles 83 to 97°]. Na2 has 4 O at 2.46 Å and 2 Cl at 2.76 Å [NaO₄Cl₂ octahedron, angles 79 to 101°]. W has 4 O at 1.78 Å [WO₄ tetrahedron]. O has 1 W at 1.78 Å and 3 Na (1 at 2.31 and 2 at 2.46 Å). Cl has 6 Na (1 at 2.56, 1 at 2.72 and 4 at 2.76 Å). The shortest Na–Na distance is 3.21 Å and Na–W 3.72 Å.", "Formation energy: −2.298 eV per atom, from bcc Na (space group Im-3m), bcc W (space group Im-3m), O₂ molecules and Cl₂ molecules.", "Magnetism: no moments survive from a start with parallel spins.", "Band gap (r²SCAN+rVV10): 5.25 eV, indirect, from Z to Γ. The least direct gap is 5.28 eV, at Γ.", "Band gap in r²SCAN+rVV10, with spin–orbit coupling: 5.24 eV, against 5.25 eV without it. With it the least direct gap is 5.28 eV.", "In r²SCAN+rVV10 the coupling raises the formation energy by 0.005 eV per atom, to −2.293."]}, "run_times": {"this_calculation": ["r²SCAN+rVV10 single point, 3 runs (18 atoms): from 10 s (24 k-points) to 20 s (175 k-points) on 4 vCPUs (Intel Xeon), summing to 46 s.", "r²SCAN+rVV10 relaxation (18 atoms, 45 k-points, 5 steps): 11 s on 16 vCPUs (Intel Xeon).", "r²SCAN+rVV10 single point with band energies (18 atoms, 45 k-points, bands at 44 k-points): 6 s on 16 vCPUs (Intel Xeon).", "r²SCAN+rVV10 single point with band energies (18 atoms, 45 k-points, bands at 21 k-points): 17 s on 4 vCPUs (Intel Xeon).", "r²SCAN+rVV10+SOC single point with band energies (18 atoms, 24 k-points, bands at 10 k-points): 17 s on 16 vCPUs (Intel Xeon).", "Together these used 13 vCPU-minutes."]}}